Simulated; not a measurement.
{"formula": "CaMo2O4", "space_group": "Fd-3m", "property": "a calculation that gave no result", "of": {"calculation": "magnetocrystalline anisotropy", "settings": {"functional": "r2SCAN", "self-consistent": false}}, "method": {"name": "magnetocrystalline anisotropy, for the crystal as relaxed in r²SCAN+U (U = 2.7 eV on Mo)", "program": "dft"}, "notes": ["The remaining notes are on the crystal's structure and ground state.", "The gap in r²SCAN+U may be too narrow, but a U on Mo or W can also open a gap in a crystal that is really a metal.", "r²SCAN+U can choose the wrong magnetic order, or give one to a crystal that really has none."], "caution": "The crystal's structure or ground state is in some doubt; see the notes after the results.", "structure": {"origin_choice": 2, "cell": {"a": 9.142}, "sites": [["Ca", "8a", 0.125, 0.125, 0.125], ["Mo", "16d", 0.5, 0.5, 0.5], ["O", "32e", 0.2656, 0.2656, 0.2656]], "relaxed_in": "r²SCAN+U (U = 2.7 eV on Mo)", "starting_structure": "a calculated one from the Materials Project"}, "ground_state": {"method": "r²SCAN+U", "program": "dft", "energy_above_hull_meV_per_atom": 34, "magnetic_order": "antiferromagnetic"}, "notes_on_the_results": {"notes": ["The anisotropy is not settled, since the spins' response to spin–orbit coupling could not be solved in second variation. Self-consistent runs, which don't need that response, weren't made.", "The remaining notes are on the crystal's structure and ground state.", "The crystal lies 34 meV per atom above another structure of this formula, one from the Materials Project in space group Pnma.", "In its magnetic order, a distortion strains the crystal by up to 2.2% and shifts atoms by up to 0.06 Å, which is averaged out in the structure that is given.", "A U works against bonds between atoms of Mo or W, and favours moments in their place: in our tests with r²SCAN, it removed the pairs of MoO₂'s measured structure, and took the real La₂Mo₂O₇ from 9 to 67 meV per atom above the hull. Here such atoms have moments and lie near enough to bond, so those moments, the structure and any gap may be false, and the crystal may seem more stable than it is."]}, "run_times": {"this_calculation": ["r²SCAN single point with force-theorem magnetic anisotropy, stopped by an error (28 atoms, 32 k-points, spin-polarised): 36 s on 16 vCPUs (AMD EPYC).", "r²SCAN single point (28 atoms, 32 k-points, spin-polarised): 17 s on 4 vCPUs (AMD EPYC).", "pymatgen, Ewald sums of magnetic dipoles: 1 s on 4 vCPUs (Intel Xeon).", "Together these used 11 vCPU-minutes."]}}